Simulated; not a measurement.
{"fragment": "Mo(CO)", "formula": "MoCO", "face": "Mo(111)", "about": "Part of a network of reactions for the thermal atomic layer deposition of Mo on itself. The slab was cut from the crystal at rev-vdW-DF2's lattice (a = 3.149 Å), and is 9.7 Å thick, with its lowest 50% of atoms held. In rev-vdW-DF2 its surface energy is 8% above that of the lowest face that was tried, (110). In rev-vdW-DF2's tests of this slab with Cl, CO and an adatom, a finer k-mesh than the energies' moved an energy of adsorption by up to 0.03 eV (1.5%), a wider cell (where the site was the same) by 0.010 eV (0.6%), and more held layers by 0.06 eV (3.7%), where the percentages are of those energies' mean size.", "method": "Plane-wave PAW DFT. rev-vdW-DF2 made the structures and vibrations, from starts that learned potentials proposed, and r²SCAN+rVV10, optB88-vdW and RPBE are single points on those structures. optB88-vdW is close kin to rev-vdW-DF2, so their agreement shows little, and RPBE has no dispersion, so it binds large fragments too weakly. A star marks what is adsorbed. Each fragment is alone in its cell on a clean face, where a film that grows is crowded and rough. Energies are electronic, with no zero-point energy unless they say so. The slab is Mo84, with its lowest 42 atoms held, in a cell of 1.20 nm² by 25 Å, with a dipole correction. Its k-mesh is 2×2 shifted for structures and 3×3 shifted for energies, which are extrapolated from a Gaussian smearing of 0.2 eV. Each energy had a search for lower electronic states. rev-vdW-DF2's also tested for a magnet, and the other methods have spin only where it found one. Free molecules and solids were relaxed in rev-vdW-DF2 too, in cells and meshes of their own, and each method has one cutoff for them and the slab. Atoms count as bonded within 1.22 times the sum of their covalent radii plus 0.1 Å, and hollows of different stacking aren't told apart. Wavenumbers are with the slab held still, so by the reduced mass the stretch of a bond to one of its atoms is too low, by up to about half where that atom is much the lighter.", "search": "The learned potential PET-MAD relaxed 112 starts, which were made by docking it at random sites. It then tried 64 changes to the lowest. Another learned potential relaxed 144 more starts. DFT relaxed 5 of the proposed structures.", "known_errors": ["Against 9 binding energies of H, O and small molecules on Ru, Rh and Ir, derived from measurements, the mean absolute error was 0.33 eV (29% of the mean size) in rev-vdW-DF2, 0.49 (43%) in r²SCAN+rVV10, 0.33 (29%) in optB88-vdW and 0.29 (25%) in RPBE. In rev-vdW-DF2, all of them were too strong. RPBE's error is mostly that of NH₃ and two alkanes, which it binds too weakly or not at all. In rev-vdW-DF2, 7 differences between them of over 0.2 eV (0.61 on average) were 25% off, and 100% had the right sign. So rev-vdW-DF2 missed our pass mark (0.2 eV and 25%, with differences under 50% off and 85% right in sign). Trends between faces are barely tested. No measured case had a halogen, a precursor or a large ligand, or was on Mo or a compound.", "In all 26 whole reactions that were checked against tabulated enthalpies (of metal halides, carbonyls and RuO₄), all four methods put the way from the gaseous precursor to the film too far uphill, by a mean 1.6 to 1.9 eV a molecule (47% to 57% of the mean size). Their spread doesn't show this error, and how it's shared among the steps is unknown.", "A random 75 early fragments were searched again, about three times as hard and from another seed. In rev-vdW-DF2 that found a state over 0.1 eV lower (3% of a mean formation energy) in 6 of them, by at most 0.8 eV. The larger ones among them had had about 50 to 65 starts on PET-MAD, where later ones have 112."], "first_starts_that_became_something_else_on_PET-MAD": {"Mo* + CO*": 1}, "formation_energy_eV": {"reaction": "Mo(solid) + CH4(g) + H2O(g) → Mo(CO)* + 3 H2(g)", "rev-vdW-DF2": 1.19, "r²SCAN+rVV10": 1.28, "optB88-vdW": 1.14, "RPBE": 1.7, "range": "0.56 eV, 42% of their mean size (0.14 eV without RPBE)", "signs": "agree"}, "in_rev-vdW-DF2": {"bonded": "Mo to 7 Mo; C to 1 Mo; O to 2 Mo", "bonds_to_the_slab_Å": {"Mo1–Mo(s)": [2.5, 2.66, 2.67, 2.9, 2.93, 3.14, 3.15], "C2–Mo(s)": [2.26], "O3–Mo(s)": [2.29, 2.38]}, "own_bonds_Å": {"Mo1–C2": 1.97, "C2–O3": 1.26}, "bader_charge_e": -0.77, "bader_charges_e": {"Mo1": 0.27, "C2": 0.13, "O3": -1.17}, "work_function_eV": {"clean": 4.27, "with_it": 4.41}, "d_band_centre_of_the_bonded_atoms_when_clean_eV": -0.16, "largest_move_of_a_slab_atom_Å": 0.11, "wavenumbers_cm-1": "80 115 130 194 205 286 399 502 1329", "poses_and_their_eV_above_it_on_the_structures_mesh": [["Mo to 7 Mo; C to 1 Mo; O to 2 Mo", 0.0], ["Mo to 7 Mo; C to 1 Mo", 0.08], ["Mo to 7 Mo; C to 2 Mo; O to 1 Mo", 0.09]], "structure_Å": "Mo1 0.00 0.00 0.94; C2 -1.86 0.35 1.49; O3 -3.10 0.60 1.55; Mo(s) 0.20 -0.05 -1.54; Mo(s) 1.06 -2.48 -0.67; Mo(s) 1.91 1.90 -0.68; Mo(s) -2.34 0.45 -0.71; Mo(s) -1.47 -2.06 0.07; Mo(s) 2.74 -0.53 0.05; Mo(s) -0.59 2.44 0.07; Mo(s) -4.83 0.94 0.07"}, "run_times": ["a search for a fragment's poses with the learned potential PET-MAD (87 atoms): 414 s on 16 vCPUs (Intel Xeon).", "relaxations with a learned potential, and not DFT (87 atoms): 27 s on one shared H100.", "rev-vdW-DF2 relaxation of a slab, 6 runs (84 to 87 atoms): 71 to 414 s each on 16 vCPUs (AMD EPYC, Intel Xeon).", "rev-vdW-DF2 single point on a slab, with a search for lower electronic states, 4 runs (84 to 87 atoms): 55 to 929 s each on 16 vCPUs (AMD EPYC, Intel Xeon).", "r²SCAN+rVV10 single point on a slab, with a search for lower electronic states, 2 runs (84 to 87 atoms): 183 to 397 s each on 16 vCPUs (AMD EPYC, Intel Xeon).", "optB88-vdW single point on a slab, with a search for lower electronic states, 2 runs (84 to 87 atoms): 81 to 259 s each on 16 vCPUs (Intel Xeon).", "RPBE single point on a slab, with a search for lower electronic states, 2 runs (84 to 87 atoms): 168 to 183 s each on 16 vCPUs (Intel Xeon).", "rev-vdW-DF2 force constants of an adsorbate by finite differences in the DFT code (87 atoms): 425 s on 16 vCPUs (AMD EPYC)."]}